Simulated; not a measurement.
{"formula": "La6Pd13Zn4", "space_group": "Im-3m", "property": "optical response and colour of a metal", "method": {"name": "r²SCAN", "program": "dft", "known_error": "In our tests on 21 metals, its reflectance near 633 nm missed the measured one by 4 percentage points in the median, but by 19 to 28 in copper, TiN and AuAl₂, and in an earlier test by 38 in VN."}, "notes": ["The spectrum is that of independent particles, without local fields or spin–orbit coupling. The free electrons' damping isn't calculated, but taken as 0.1 eV. The transitions between bands are smeared by 0.1 eV, and their lifetimes, which would smooth peaks and dips, are left out.", "A reflectance is a flat surface's at normal incidence, and the colour is that of its mirror reflection in daylight. They and ε are means over polarisations. The film is free-standing and has that mean ε, and the sunlight is AM1.5G. The sphere is far smaller than the wavelength, and a value for a range is a mean over photon energy. The dip is the lowest clear local minimum from 390 to 750 nm, and its place is only rough.", "r²SCAN misplaces the f levels of La, so the transitions from or to them are unreliable.", "The lowest plasmon is taken as the first energy at which ε₁ rises through zero with an ε₂ under 2, or under 5 if that zero is sharp. The strongest peak of energy loss can lie far higher. Over 8 eV ε₁ often grazes zero, so the plasmon can be many eV wide, and another zero could have counted. Its energy hasn't been tested against measurement."], "values": {"unscreened_plasma_energy_of_free_electrons_eV": 2.58, "lowest_plasmon_eV": 10.96, "interband_onset_eV": null, "reflectance_percent": {"450 nm": 43, "550 nm": 47, "633 nm": 53, "650 nm": 54}, "permittivity_at_633_nm": {"ε1": -1.8, "ε2": 17}, "dip_in_reflectance": {"wavelength_nm": 430, "reflectance_percent": 42}, "interband_ε2": {"0.5 eV": 58, "0.75 eV": 44, "1 eV": 31, "1.25 eV": 31, "1.5 eV": 26, "2 eV": 17, "3 eV": 13, "5 eV": 7.8}, "plasmonic_quality_−ε1/ε2_at_633_nm": 0.11, "colour_CIELAB": {"L*": 75, "a*": 3, "b*": 5, "C*": 6}, "sunlight_absorbed_by_an_opaque_piece_percent": 45, "daylight_through_a_10_nm_film_percent": 31, "absorption_of_a_small_sphere_in_water_um2_per_um3": {"400 to 700 nm": 17, "700 to 1350 nm": 5.2}, "mean_interband_ε2_from_800_to_2500_nm": 38}, "structure": {"cell": {"a": 9.713}, "sites": [["La", "12e", 0.3046, 0, 0], ["Pd", "2a", 0, 0, 0], ["Pd", "24h", 0, 0.3286, 0.3286], ["Zn", "8c", 0.25, 0.25, 0.25]], "relaxed_in": "r²SCAN", "starting_structure": "a calculated one from the Materials Project"}, "ground_state": {"method": "r²SCAN", "program": "dft", "energy_above_hull_meV_per_atom": 0, "magnetic_order": "none"}, "notes_on_the_results": {"notes": ["The mean ε₁ first rises through zero at 0.40 eV, but with an ε₂ of 65 that is too damped to count as a plasmon. The lowest zero that is sharp, or has little loss, is the plasmon at 10.96 eV.", "The mean ε₂ of the transitions between bands is already over 1 at 0.3 eV, the lowest energy that is looked at, so no onset is given. A clear window, in which it stays under 1 just above the plasmon, is looked for only where the plasmon lies under 5 eV.", "The absorption of a small sphere of it in water has no strong, clear peak between 0.5 and 5 eV, but rises to 68 μm² per μm³ by 5 eV. The sphere's plasmon needs ε₁ near −3.5 and a small ε₂."]}, "run_times": {"this_property": ["r²SCAN single point with independent-particle optics (23 atoms, 5×5×5 k-mesh, 268 empty bands): 20 min on 16 vCPUs (AMD EPYC)."]}}